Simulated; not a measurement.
{"formula": "PdPtSb", "space_group": "Pnma", "property": "Mössbauer parameters", "of": {"nucleus": "121Sb"}, "method": {"name": "r²SCAN", "program": "dft", "known_error": "In our tests its isomer shifts missed 16 measured ones by 0.5 mm/s on average, and its quadrupole couplings missed 83 measured ones of various elements, three of them Sb's, by 10% in the median."}, "notes": ["The parameters are for atoms at rest. Velocities are for the γ ray of 37.13 keV. The coupling is eQVzz, for the ground level's tabulated quadrupole moment Q of −543 mb (Stone, IAEA, INDC(NDS)-0833, 2021).", "The isomer shift is against InSb, from the density at the nucleus by a straight line that is fitted to the measured shifts of 16 sites. In our tests that line put InSb itself at +0.47 mm/s, and not at zero. How well it ranks similar crystals hasn't been tested.", "Spin–orbit coupling is left out, which can move the gradients at and beside Pt and Sb. In our tests it moved some heavy elements' by next to nothing, and Bi's in Bi₂Se₃ by over half."], "structure": {"cell": {"a": 7.953, "b": 4.507, "c": 6.144}, "sites": [["Pd", "4c", 0.062, 0.25, 0.127], ["Pt", "4c", 0.4067, 0.25, 0.9191], ["Sb", "4c", 0.2502, 0.25, 0.5343]], "relaxed_in": "r²SCAN", "starting_structure": "a calculated one from the Alexandria database"}, "values": {"sites": {"Sb": {"isomer_shift_mm_per_s": 0.96, "quadrupole_coupling_mm_per_s": -7.02, "Vzz_1e21_V_per_m2": 16.0, "asymmetry": 0.19, "Vzz_axis": "at 40° to its shortest bond (to Pt)"}}}, "ground_state": {"method": "r²SCAN", "program": "dft", "energy_above_hull_meV_per_atom": 82, "magnetic_order": "none"}, "notes_on_the_results": {"notes": ["By Löwdin's projections, Sb's valence shell holds 1.62 s and 3.28 p electrons, of which the p orbital along the axis of Vzz holds 0.98 electrons, and the two across it 1.15 each on average. These counts move charge from anions to cations, so they compare only between sites with like neighbours, and to about 0.03 electron. In our tests an imbalance of under 0.2 electron followed the gradient poorly. In a few test crystals an s electron was worth about −19 mm/s of shift, and a p electron +1."]}, "run_times": {"this_property": ["r²SCAN single point with electric field gradients (12 atoms, 840 k-points): 11 s on 16 vCPUs (AMD EPYC).", "r²SCAN single point with electric field gradients (12 atoms, 384 k-points): 77 s on 4 vCPUs (Intel Xeon).", "r²SCAN single point (12 atoms, 420 k-points): 23 s on 16 vCPUs (Intel Xeon).", "Together these used 14 vCPU-minutes."]}}